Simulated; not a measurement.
{"formula": "YZn4", "space_group": "Cmcm", "property": "optical response and colour of a metal", "method": {"name": "r²SCAN", "program": "dft", "known_error": "In our tests on 21 metals, its reflectance near 633 nm missed the measured one by 4 percentage points in the median, but by 19 to 28 in copper, TiN and AuAl₂, and in an earlier test by 38 in VN."}, "notes": ["The spectrum is that of independent particles, without local fields or spin–orbit coupling. The free electrons' damping isn't calculated, but taken as 0.1 eV. The transitions between bands are smeared by 0.1 eV, and their lifetimes, which would smooth peaks and dips, are left out.", "A reflectance is a flat surface's at normal incidence, and the colour is that of its mirror reflection in daylight. They and ε are means over polarisations. The film is free-standing and has that mean ε, and the sunlight is AM1.5G. The sphere is far smaller than the wavelength, and a value for a range is a mean over photon energy. The dip is the lowest clear local minimum from 390 to 750 nm, and its place is only rough.", "The lowest plasmon is taken as the first energy at which ε₁ rises through zero with an ε₂ under 2, or under 5 if that zero is sharp. The strongest peak of energy loss can lie far higher. Over 8 eV ε₁ often grazes zero, so the plasmon can be many eV wide, and another zero could have counted. Its energy hasn't been tested against measurement."], "values": {"unscreened_plasma_energy_of_free_electrons_eV": 4.94, "least_unscreened_plasma_energy_over_polarisations_eV": 4.7, "polarisation_of_plasmon_and_onset": "none, as they are those of the mean ε", "lowest_plasmon_eV": 13.03, "interband_onset_eV": null, "reflectance_percent": {"450 nm": 44, "550 nm": 43, "633 nm": 68, "650 nm": 71}, "permittivity_at_633_nm": {"ε1": -8.7, "ε2": 7.9}, "dip_in_reflectance": {"wavelength_nm": 520, "reflectance_percent": 41}, "interband_ε2": {"0.5 eV": 97, "0.75 eV": 72, "1 eV": 42, "1.25 eV": 25, "1.5 eV": 16, "2 eV": 7.3, "3 eV": 13, "5 eV": 8.0}, "plasmonic_quality_−ε1/ε2_at_633_nm": 1.1, "colour_CIELAB": {"L*": 75, "a*": 15, "b*": 5, "C*": 16}, "sunlight_absorbed_by_an_opaque_piece_percent": 33, "daylight_through_a_10_nm_film_percent": 45, "width_of_hyperbolic_range_eV": 0.0, "absorption_of_a_small_sphere_in_water_um2_per_um3": {"400 to 700 nm": 22, "700 to 1350 nm": 3.6}, "mean_interband_ε2_from_800_to_2500_nm": 48}, "structure": {"cell": {"a": 6.04, "b": 10.113, "c": 5.784}, "sites": [["Y", "4c", 0, 0.2358, 0.25], ["Zn", "4c", 0, 0.6532, 0.25], ["Zn", "4c", 0, 0.8902, 0.25], ["Zn", "8e", 0.2819, 0, 0]], "relaxed_in": "r²SCAN", "starting_structure": "a calculated one from the Alexandria database"}, "ground_state": {"method": "r²SCAN", "program": "dft", "energy_above_hull_meV_per_atom": 10, "magnetic_order": "none"}, "notes_on_the_results": {"notes": ["The free electrons' plasma energy is 4.94 eV (4.7 along a, 5.1 along b and 5.0 along c). The mean ε₁ first rises through zero at 2.34 eV, but with an ε₂ of 9.1 that is too damped to count as a plasmon. The lowest zero that is sharp, or has little loss, is the plasmon at 13.03 eV.", "Up to 8 eV, the mean ε₂ of the transitions between bands has a local peak of 13 at 3.6 eV. It is already over 1 at 0.3 eV, the lowest energy that is looked at, so no onset is given. A clear window, in which it stays under 1 just above the plasmon, is looked for only where the plasmon lies under 5 eV.", "At 633 nm, depending on the polarisation, it reflects 67% along a, 70% along b and 66% along c, a contrast of 4 points.", "Between 0.5 and 5 eV, a small sphere of it in water absorbs with its most prominent peak at 2.16 eV, where its cross-section for each volume is 31 μm² per μm³ and ε is −5.1 + 6.4i for the polarisation that absorbs most. By 5 eV that cross-section has risen further, to 62. The sphere's plasmon needs ε₁ near −3.5 and a small ε₂.", "From 2.24 eV to 3.68 eV, ε₁ is negative for one polarisation and positive for another. But to count as hyperbolic it has to be larger in size than ε₂ in both, and no such range is 0.05 eV wide. Within that stretch it comes nearest at 2.35 eV, where ε is 2.0 + 9.7i along a, −1.4 + 6.5i along b and −0.16 + 12i along c."]}, "run_times": {"this_property": ["r²SCAN single point with independent-particle optics (10 atoms, 360 k-points, 180-point k-mesh for the optics, 125 bands, k·p interpolation between the k-points): 1.9 min on 4 vCPUs (Intel Xeon)."]}}